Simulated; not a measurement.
{"series": "recombinative desorption, as the site changes (reaction: Cl* + H* → HCl(g); crystal: Si; face: (001)-2×1; cover of the other sites: none; site's atoms: Si and C)", "what_changes": "the site", "about": "These values are gathered from the members' own records, and the series may have further members that aren't given here. A pair of members is compared in the methods that have both. The methods disagree on it if two put it in opposite orders, each by more than any stated margin, and it's otherwise too close to tell if one is within that margin. Signs are counted likewise. A percentage is null where the mean size is within the margin. Agreement between methods doesn't show that they're right.", "quantities": [{"quantity": "the barrier from the lowest earlier minimum on the surface to the saddle, in eV", "methods_and_checks": ["Plane-wave PAW DFT on slabs in the DFT code, with no zero-point terms. A learned potential proposed the structures, r²SCAN+rVV10 converged them, and any other method is a single point on those. This sort of step missed our check against measurements. Against 6 measured barriers to the desorption of H₂ from Si, Ge and diamond, and of HCl and HBr from Ge, with zero-point terms added and the lowest of our mechanisms for each, r²SCAN+rVV10 was off by 0.33 eV on average (15% of their mean size), and too high in 4. On the same structures the error was 0.34 eV (15%) in HSE06-D3(BJ), 0.43 eV (19%) in rev-vdW-DF2, 0.49 eV (21%) in RPBE. Of 8 differences over 0.3 eV between those cases, r²SCAN+rVV10 had the right sign in 8, and was off by 0.63 eV (39%) on average. Most of the references rest on desorption peaks with an assumed prefactor, and are uncertain by about 15%. The largest misses, on diamond, are each for one mechanism. RPBE has no dispersion term, so can put a state that dispersion binds, as it does a large adsorbed molecule, far too high. The methods' agreement is therefore also counted without it."], "members": [{"member": "at neighbouring atoms of two dimers in one row (Si–Cl and C–H)", "note": "Its own record lists a doubt. ", "r²SCAN+rVV10": 2.6, "HSE06-D3(BJ)": 2.62, "rev-vdW-DF2": 2.21, "RPBE": 2.37}, {"member": "at the two atoms of one dimer (Si–Cl and C–H)", "r²SCAN+rVV10": 2.98, "HSE06-D3(BJ)": 3.01, "rev-vdW-DF2": 2.76, "RPBE": 2.76}], "agreement": {"margin": 0.03, "all methods but RPBE": {"on_each_member's_sign": {"agree": 2, "disagree": 0}, "on_each_pair's_order": {"agree": 1, "disagree": 0}}, "all methods": {"on_each_member's_sign": {"agree": 2, "disagree": 0}, "on_each_pair's_order": {"agree": 1, "disagree": 0}}, "HSE06-D3(BJ) against r²SCAN+rVV10": {"on_each_member's_sign": {"agree": 2, "disagree": 0}, "on_each_pair's_order": {"agree": 1, "disagree": 0}, "mean_difference": 0.025, "mean_absolute_difference_as_percent_of_the_mean_size": 0.9, "mean_absolute_difference_in_changes_between_members_as_percent_of_their_mean_size": 2.6}, "rev-vdW-DF2 against r²SCAN+rVV10": {"on_each_member's_sign": {"agree": 2, "disagree": 0}, "on_each_pair's_order": {"agree": 1, "disagree": 0}, "mean_difference": -0.305, "mean_absolute_difference_as_percent_of_the_mean_size": 10.9, "mean_absolute_difference_in_changes_between_members_as_percent_of_their_mean_size": 44.7}, "RPBE against r²SCAN+rVV10": {"on_each_member's_sign": {"agree": 2, "disagree": 0}, "on_each_pair's_order": {"agree": 1, "disagree": 0}, "mean_difference": -0.225, "mean_absolute_difference_as_percent_of_the_mean_size": 8.1, "mean_absolute_difference_in_changes_between_members_as_percent_of_their_mean_size": 2.6}}}, {"quantity": "the largest rise on the whole way from the reactants to the products, any desorption included, in eV", "methods_and_checks": ["Plane-wave PAW DFT on slabs in the DFT code, with no zero-point terms. A learned potential proposed the structures, r²SCAN+rVV10 converged them, and any other method is a single point on those. This sort of step missed our check against measurements. Against 6 measured barriers to the desorption of H₂ from Si, Ge and diamond, and of HCl and HBr from Ge, with zero-point terms added and the lowest of our mechanisms for each, r²SCAN+rVV10 was off by 0.33 eV on average (15% of their mean size), and too high in 4. On the same structures the error was 0.34 eV (15%) in HSE06-D3(BJ), 0.43 eV (19%) in rev-vdW-DF2, 0.49 eV (21%) in RPBE. Of 8 differences over 0.3 eV between those cases, r²SCAN+rVV10 had the right sign in 8, and was off by 0.63 eV (39%) on average. Most of the references rest on desorption peaks with an assumed prefactor, and are uncertain by about 15%. The largest misses, on diamond, are each for one mechanism. RPBE has no dispersion term, so can put a state that dispersion binds, as it does a large adsorbed molecule, far too high. The methods' agreement is therefore also counted without it."], "members": [{"member": "at neighbouring atoms of two dimers in one row (Si–Cl and C–H)", "note": "Its own record lists a doubt.", "r²SCAN+rVV10": 2.87, "HSE06-D3(BJ)": 2.85, "rev-vdW-DF2": 2.48, "RPBE": 2.37}, {"member": "at the two atoms of one dimer (Si–Cl and C–H)", "r²SCAN+rVV10": 3.15, "HSE06-D3(BJ)": 3.19, "rev-vdW-DF2": 2.9, "RPBE": 2.76}], "agreement": {"margin": 0.03, "all methods but RPBE": {"on_each_member's_sign": {"agree": 2, "disagree": 0}, "on_each_pair's_order": {"agree": 1, "disagree": 0}}, "all methods": {"on_each_member's_sign": {"agree": 2, "disagree": 0}, "on_each_pair's_order": {"agree": 1, "disagree": 0}}, "HSE06-D3(BJ) against r²SCAN+rVV10": {"on_each_member's_sign": {"agree": 2, "disagree": 0}, "on_each_pair's_order": {"agree": 1, "disagree": 0}, "mean_difference": 0.01, "mean_absolute_difference_as_percent_of_the_mean_size": 1.0, "mean_absolute_difference_in_changes_between_members_as_percent_of_their_mean_size": 21.4}, "rev-vdW-DF2 against r²SCAN+rVV10": {"on_each_member's_sign": {"agree": 2, "disagree": 0}, "on_each_pair's_order": {"agree": 1, "disagree": 0}, "mean_difference": -0.32, "mean_absolute_difference_as_percent_of_the_mean_size": 10.6, "mean_absolute_difference_in_changes_between_members_as_percent_of_their_mean_size": 50.0}, "RPBE against r²SCAN+rVV10": {"on_each_member's_sign": {"agree": 2, "disagree": 0}, "on_each_pair's_order": {"agree": 1, "disagree": 0}, "mean_difference": -0.445, "mean_absolute_difference_as_percent_of_the_mean_size": 14.8, "mean_absolute_difference_in_changes_between_members_as_percent_of_their_mean_size": 39.3}}}, {"quantity": "the reaction energy, in eV", "methods_and_checks": ["Plane-wave PAW DFT on slabs in the DFT code, with no zero-point terms. A learned potential proposed the structures, r²SCAN+rVV10 converged them, and any other method is a single point on those. This sort of step missed our check against measurements. Against 6 measured barriers to the desorption of H₂ from Si, Ge and diamond, and of HCl and HBr from Ge, with zero-point terms added and the lowest of our mechanisms for each, r²SCAN+rVV10 was off by 0.33 eV on average (15% of their mean size), and too high in 4. On the same structures the error was 0.34 eV (15%) in HSE06-D3(BJ), 0.43 eV (19%) in rev-vdW-DF2, 0.49 eV (21%) in RPBE. Of 8 differences over 0.3 eV between those cases, r²SCAN+rVV10 had the right sign in 8, and was off by 0.63 eV (39%) on average. Most of the references rest on desorption peaks with an assumed prefactor, and are uncertain by about 15%. The largest misses, on diamond, are each for one mechanism. RPBE has no dispersion term, so can put a state that dispersion binds, as it does a large adsorbed molecule, far too high. The methods' agreement is therefore also counted without it."], "members": [{"member": "at neighbouring atoms of two dimers in one row (Si–Cl and C–H)", "note": "Its own record lists a doubt.", "r²SCAN+rVV10": 2.87, "HSE06-D3(BJ)": 2.85, "rev-vdW-DF2": 2.48, "RPBE": 2.21}, {"member": "at the two atoms of one dimer (Si–Cl and C–H)", "r²SCAN+rVV10": 3.15, "HSE06-D3(BJ)": 3.19, "rev-vdW-DF2": 2.9, "RPBE": 2.59}], "agreement": {"margin": 0.03, "all methods but RPBE": {"on_each_member's_sign": {"agree": 2, "disagree": 0}, "on_each_pair's_order": {"agree": 1, "disagree": 0}}, "all methods": {"on_each_member's_sign": {"agree": 2, "disagree": 0}, "on_each_pair's_order": {"agree": 1, "disagree": 0}}, "HSE06-D3(BJ) against r²SCAN+rVV10": {"on_each_member's_sign": {"agree": 2, "disagree": 0}, "on_each_pair's_order": {"agree": 1, "disagree": 0}, "mean_difference": 0.01, "mean_absolute_difference_as_percent_of_the_mean_size": 1.0, "mean_absolute_difference_in_changes_between_members_as_percent_of_their_mean_size": 21.4}, "rev-vdW-DF2 against r²SCAN+rVV10": {"on_each_member's_sign": {"agree": 2, "disagree": 0}, "on_each_pair's_order": {"agree": 1, "disagree": 0}, "mean_difference": -0.32, "mean_absolute_difference_as_percent_of_the_mean_size": 10.6, "mean_absolute_difference_in_changes_between_members_as_percent_of_their_mean_size": 50.0}, "RPBE against r²SCAN+rVV10": {"on_each_member's_sign": {"agree": 2, "disagree": 0}, "on_each_pair's_order": {"agree": 1, "disagree": 0}, "mean_difference": -0.61, "mean_absolute_difference_as_percent_of_the_mean_size": 20.3, "mean_absolute_difference_in_changes_between_members_as_percent_of_their_mean_size": 35.7}}}]}